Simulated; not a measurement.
{"formula": "Rb2MnO4", "space_group": "Pnma", "property": "band gap and magnetic moments under pressure", "method": {"name": "r²SCAN+U (U = 1.7 eV on Mn), from cells of slightly less and more volume with the shape and atoms relaxed, at 0 K", "program": "dft", "known_error": "In our tests of r²SCAN on nine mostly stiff crystals without moments, the gap's dE/d ln V was on average 1.0 eV from the measured one and its dE/dP 7 meV per GPa, though a soft crystal's error per GPa can be many times that, and those tests say nothing of a magnet's slopes."}, "notes": ["The remaining notes are on the crystal's structure and ground state.", "In our tests on oxides, the gap in r²SCAN with a U missed measured ones by 0.5 eV on average, and was about as often too wide as too narrow.", "r²SCAN+U can choose the wrong magnetic order, or give one to a crystal that really has none."], "caution": "Some of these results are doubtful; see the notes after them.", "values": {"gap_slope_with_pressure_meV_per_GPa": -20.2, "gap_slope_with_log_volume_eV": 0.57, "least_direct_gap_slope_with_log_volume_eV": 0.57, "log_moment_slope_with_log_volume": 0.1, "hydrostatic_bulk_modulus_GPa": 28.1}, "structure": {"cell": {"a": 7.993, "b": 6.024, "c": 10.67}, "sites": [["Rb", "4c", 0.0163, 0.25, 0.1951], ["Rb", "4c", 0.3338, 0.25, 0.9094], ["Mn", "4c", 0.2661, 0.25, 0.579], ["O", "4c", 0.2066, 0.25, 0.4314], ["O", "4c", 0.4705, 0.25, 0.5848], ["O", "8d", 0.1901, 0.0294, 0.6487]], "relaxed_in": "r²SCAN+U (U = 1.7 eV on Mn)", "starting_structure": "a calculated one from the Materials Project"}, "ground_state": {"method": "r²SCAN+U", "program": "dft", "energy_above_hull_meV_per_atom": 0, "band_gap_eV": 0.35, "magnetic_order": "ferromagnetic", "kind_of_order_is_decided_in_this_method": false}, "notes_on_the_results": {"notes": ["With 1% less and more volume (steps of 0.01 in ln V), and the shape and atoms relaxed, in the same magnetic order, the pressure changes by +0.29 and −0.27 GPa, which is a bulk modulus of 28.1 GPa. Each 1% of volume changes a by 0.26%, b by 0.36% and c by 0.37%.", "The r²SCAN+U gap changes by −6 meV when squeezed and by +6 meV when stretched, so dE/d ln V is 0.57 eV and dE/dP is −20.2 meV per GPa.", "The gap stays direct, so the least direct gap has nearly the same slope.", "The integral of the spin density's size, which is 0.20 μB per atom, changes by −0.10% when squeezed and by +0.10% when stretched, so d ln m/d ln V is 0.10. The net moment doesn't change.", "A slope of under 1 eV in the volume is within the method's error, so even its sign is unsure.", "The remaining notes are on the crystal's structure and ground state.", "The magnetic order is undecided, since the lowest states are too close to rank with confidence.", "The gap depends on the order: in r²SCAN+U and on the same k-points, another state, with opposed spins and no net moment, has a gap that is 0.27 eV wider."]}, "run_times": {"this_property": ["r²SCAN+U relaxation in a fixed cell, 6 runs (28 atoms, 72 k-points, spin-polarised): from 25 s (1 step) to 58 s (5 steps) on 16 vCPUs (AMD EPYC), summing to 4.2 min.", "r²SCAN+U single point with band energies, 3 runs (28 atoms, 72 k-points, spin-polarised): from 27 s (bands at 33 k-points) to 31 s (bands at 52 k-points) on 16 vCPUs (AMD EPYC), summing to 87 s.", "Together these used 91 vCPU-minutes."]}}